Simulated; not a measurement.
{"molecule": "SnH2Me2", "what": "The cross section and rate for the ionisation of dihydridodimethyltin by electrons, with its polarisability, in the gas", "formula": "C2H8Sn", "ligands": {"Me": "methyl"}, "about": "Each species is calculated as one molecule in vacuum, in its lowest form found. Molecules are chosen to fill series, and some have never been made.", "series": ["The ions of MH2Me2, in the gas", "The ions of SnMe2X2, in the gas", "The ions of SnH2X2, in the gas", "The ions of SnHₙMe2, in the gas", "The ions of SnH₄₋ₙMeₙ, in the gas", "The ions of SnH2Meₙ, in the gas"], "method": {"structure": "The lowest form found of the neutral, a singlet, from starts that the learned potential OrbMol-v2 proposed. It was relaxed in ωB97X-D3(BJ), in PySCF.", "cross_section": "The binary-encounter-Bethe (BEB) model of Kim and Rudd (Phys. Rev. A 50, 3954), a formula with no fitted constant, on the binding and kinetic energies of Hartree–Fock orbitals from PySCF 2.15.1. Those are in def2-TZVP. The level with the largest share (96%) of the orbital that ωB97X-D3(BJ)'s ion lacks is moved to ωB97M-V's vertical ionisation energy, as is any that lies above that, and the others keep Hartree–Fock's energies, which are often too deep. The rates depend strongly on those levels, so they're rougher than the peak. It's the total over all the ions that a collision gives, but leaves out excitation followed by autoionisation. Orbitals of like energies are listed together. Atoms beyond Ne have that basis uncontracted, and SBKJC core potentials, after Huo and Kim (Chem. Phys. Lett. 319, 576). Ionisation from those cores is left out.", "on_G₀W₀'s_levels": "The same sum, on ωB97X-D3(BJ)'s orbitals in that basis, with their binding energies from PySCF's G₀W₀ (density-fitted, by analytic continuation), and with no level moved. Each estimates a band of the photoelectron spectrum, without spin–orbit coupling, though beyond about 20 eV a real band often breaks up into satellites. Levels that DFT puts deeper than 40 eV only keep DFT's energies, and are marked so. A level's make-up is Löwdin's, in the free atoms' orbitals.", "dipole_and_polarisability": "ωB97M-V without its VV10 term, in PySCF, with all electrons in x2c-TZVPPall and diffuse functions. The polarisability is the electronic part alone, from the dipole in small static fields."}, "checks_against_measurements": ["On 13 measured peak cross sections of main-group molecules (etchants, CO2 and halides of Si, Ga, Ge and Sn), BEB on Hartree–Fock's levels is off by a mean of 1.54 Å² (20.6%), and it misses the limits that were set beforehand (20% in values, 50% in their differences, and 85% of those with the right sign). Its mean signed error is -9.8%, and its largest is 3.71 Å². Its differences between related molecules are 38% off, and 10 of the 11 that are clearly not zero have the right sign. On those 13, BEB on G₀W₀'s levels is off by 22.7%, and misses the limits too. On 7 more (alcohols, oxides of nitrogen and C2H2), which are too few to judge, the two are off by 12.5% and 20.6%, or 16.1% and 19.5% with a rough value for SiMe4.", "The rates, and the cross sections away from the peak, aren't checked.", "On 240 measured photoelectron bands up to 20 eV, of 50 small closed-shell molecules with no metal (matched in order), G₀W₀ is off by a mean of 0.24 eV (1.6%) and at most 1.0 eV, which passes the limit of 3% that was set beforehand. On 58 measured first bands of closed shells, many with heavy atoms, G₀W₀ is off by a mean of 0.15 eV (1.3%) and at most 0.5 eV, which passes the limit of 3% that was set beforehand. Radicals' aren't checked.", "On 16 measured polarisabilities (of hydrides, halides, three metallocenes and OsO4), ωB97M-V is off by a mean of 0.31 Å³ (3.6%), which passes the limit of 6% that was set beforehand, as do its trends. It had no case like this one, so this counts as unchecked."], "vertical_ionisation_energy_eV": {"ωB97M-V": 10.16, "PBE0-D3(BJ)": 9.97, "r²SCAN-D4": 9.85, "B2GP-PLYP-D3(BJ)": 10.08, "CCSD(T)": 10.2}, "Hartree–Fock_orbitals_[binding_eV,kinetic_eV,electrons]": [[10.8, 24.9, 2, "moved to the ionisation energy"], [11.2, 19.9, 2], [11.7, 13.6, 2], [15.0, 25.4, 6], [15.2, 23.9, 2], [17.3, 12.3, 2], [25.3, 31.7, 4], [305.1, 435.9, 4]], "BEB_cross_section_Å²": {"12 eV": 0.41, "15 eV": 1.62, "20 eV": 4.35, "30 eV": 7.93, "50 eV": 10.4, "70 eV": 10.7, "100 eV": 10.1, "200 eV": 7.68, "500 eV": 4.34, "1000 eV": 2.59}, "its_peak": {"eV": 65, "Å²": 10.7}, "BEB_rate_coefficient_for_Maxwellian_electrons_m³_per_s": {"kT = 2 eV": {"value": 2.6e-16, "with_the_methods'_highest_and_lowest_ionisation_energies": [2.6e-16, 2.9e-16]}, "kT = 3 eV": {"value": 2.3e-15, "with_the_methods'_highest_and_lowest_ionisation_energies": [2.2e-15, 2.4e-15]}, "kT = 5 eV": {"value": 1.5e-14, "with_the_methods'_highest_and_lowest_ionisation_energies": [1.5e-14, 1.6e-14]}, "kT = 10 eV": {"value": 7.9e-14, "with_the_methods'_highest_and_lowest_ionisation_energies": [7.9e-14, 8.1e-14]}}, "on_G₀W₀'s_levels": {"G₀W₀_levels_[binding_eV,kinetic_eV,electrons,make-up]": [[10.4, 25.6, 2, "72% C 2p"], [10.8, 20.5, 2, "41% C 2p, 33% H 1s"], [11.3, 14.2, 2, "65% H 1s, 30% Sn 5p"], [14.2, 25.8, 6, "59% C 2p, 37% H 1s"], [14.4, 23.9, 2, "56% C 2p, 36% H 1s"], [16.1, 12.9, 2, "40% Sn 5s, 32% H 1s"], [22.3, 32.2, 4, "51% C 2s, 39% H 1s"], [279.2, 435.5, 4, "99% C 1s", "DFT's"]], "BEB_cross_section_Å²": {"12 eV": 0.473, "15 eV": 1.89, "20 eV": 4.88, "30 eV": 8.72, "50 eV": 11.3, "70 eV": 11.5, "100 eV": 10.8, "200 eV": 8.17, "500 eV": 4.6, "1000 eV": 2.74}, "its_peak": {"eV": 64, "Å²": 11.5}, "BEB_rate_coefficient_for_Maxwellian_electrons_m³_per_s": {"kT = 2 eV": 2.9e-16, "kT = 3 eV": 2.5e-15, "kT = 5 eV": 1.7e-14, "kT = 10 eV": 8.7e-14}, "agreement": "Its first level, at 10.45 eV, is 2% above ωB97M-V's vertical ionisation energy without its spin–orbit shift. Its peak is 8% above that on Hartree–Fock's levels, and its rate at kT = 3 eV is 12% above theirs."}, "in_ωB97M-V": {"dipole_moment_D": 0.73, "mean_polarisability_Å³": 10.2}, "atoms_in_ωB97X-D3(BJ)_Å": "Sn 0.000 0.000 0.000; H 0.768 0.980 1.172; H -1.212 -0.923 0.775; C -0.885 1.236 -1.499; H -1.621 1.909 -1.058; H -0.118 1.834 -1.994; H -1.382 0.618 -2.249; C 1.434 -1.303 -0.896; H 1.898 -1.941 -0.142; H 2.215 -0.721 -1.388; H 0.950 -1.938 -1.640", "run_times": ["ωB97X-D3(BJ) relaxations of a neutral species, with its vibrations, and its single points in four functionals and with spin–orbit coupling, and its ions at that structure, its Hartree–Fock orbitals and its dipole in small fields, in PySCF (11 atoms): 659 s on 4 vCPUs (AMD EPYC).", "ωB97X-D3(BJ) single points of a neutral and its cation, with the neutral's Hartree–Fock orbitals and G0W0 levels, in PySCF (11 atoms): 24 s on 4 vCPUs (Intel Xeon)."]}